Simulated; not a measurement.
{"formula": "Mn3OF5", "space_group": "C2/m", "property": "effective masses", "method": {"name": "r²SCAN+U without spin–orbit coupling or phonons, as the bare bands' conductivity masses, averaged over each edge's carriers at 300 K", "program": "The DFT code and BoltzTraP2 26.3.1"}, "notes": ["A carrier's mass is the harmonic mean over directions.", "The distance to the next band is the least at one k-point, among the states within 0.1 eV of the edge.", "The moments are held in their order, which a real crystal may have lost at 300 K. Another order, even of nearly the same energy, can halve or double a heavy mass.", "Values are capped at 50 mₑ. A heavier mass is only rough, and the interpolation's noise can make it far too light.", "These masses can depend strongly on the U, and with the same U two codes differed by a quarter in one of our tests. Real carriers in such a crystal may hop as small polarons, which are left out.", "The remaining notes are on the crystal's structure and ground state.", "In our tests on five chlorides and bromides, the gap in r²SCAN with a U was up to 1.5 eV too narrow. We have tested no fluoride, whose gap may be several eV too narrow.", "r²SCAN+U can choose the wrong magnetic order, or give one to a crystal that really has none."], "caution": "Some of these results are doubtful; see the notes after them.", "values": {"electron_mass_mₑ": 5.7, "electron_masses_by_direction_mₑ": {"at 22° from the normal to the ab plane": 2.7, "at 8° from [10−1]": 6.9, "along b": "over 50"}, "electron_density_of_states_mass_mₑ": 7.8, "effective_density_of_conduction_states_at_300_K_per_cm3": 5.4e+20, "distance_to_the_next_conduction_band_of_its_spin_eV": 0.01, "hole_mass_mₑ": 6.4, "hole_masses_by_direction_mₑ": {"along b": 4.4, "at 6° from c": 4.6, "at 6° from the normal to the bc plane": 49}, "hole_density_of_states_mass_mₑ": 5.4, "effective_density_of_valence_states_at_300_K_per_cm3": 3.1e+20, "distance_to_the_next_valence_band_of_its_spin_eV": 0.35}, "structure": {"cell": {"a": 9.264, "b": 7.018, "c": 7.426, "beta": 111.41}, "sites": [["Mn", "2a", 0, 0, 0], ["Mn", "2c", 0, 0, 0.5], ["Mn", "4i", 0.3406, 0, 0.8225], ["Mn", "4i", 0.3518, 0, 0.3452], ["O", "4i", 0.4358, 0, 0.6188], ["F", "4g", 0, 0.2958, 0], ["F", "4i", 0.1273, 0, 0.3107], ["F", "4i", 0.2508, 0, 0.0551], ["F", "8j", 0.162, 0.1923, 0.6813]], "relaxed_in": "r²SCAN+U (U = 1.7 eV on Mn)", "starting_structure": "a calculated one from the Materials Project"}, "ground_state": {"method": "r²SCAN+U", "program": "dft", "energy_above_hull_meV_per_atom": 21, "magnetic_order": "antiferromagnetic"}, "notes_on_the_results": {"notes": ["Electrons: 2.68 mₑ at 22° from the normal to the ab plane, 6.93 at 8° from [10−1] and 100 along b, with a harmonic mean of 5.69. Their density-of-states mass, with all bands and valleys, is 7.78 mₑ. At the edge's own wavevector, the next band of its spin lies 0.04 eV higher. Among the states within 0.1 eV of the edge, that vertical distance falls to about 0.01 eV.", "The gap of these bands, 1.25 eV, is well under HSE06's, 2.41, but HSE06 can overstate the gaps of such compounds, so either may be the nearer.", "The magnetic cell is twice as large as the crystal's primitive cell. That folds the bands, so the next band can be the same one, brought from another wavevector."], "on_the_method": {"known_error": "We have no test on magnets or on bands as narrow as its electrons' and holes', whose masses depend strongly on the functional and the U, and whose real carriers often hop as small polarons."}}, "run_times": {"this_property": ["r²SCAN+U single point with band energies, 5 runs (36 atoms, 120 k-points, spin-polarised): from 66 s (bands at 39 k-points) to 3.0 min (bands at 320 k-points) on 16 vCPUs (AMD EPYC), summing to 11 min.", "BoltzTraP2, band interpolation and Boltzmann transport (36 atoms, 10 bands, 321 irreducible k-points): 6 s on 4 vCPUs (AMD EPYC).", "Together these used 2.9 vCPU-hours."]}}